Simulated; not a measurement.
{"formula": "K2Se", "space_group": "Fm-3m", "property": "the gap's shift by zero-point motion and by warming, and its slope", "method": {"name": "the gap with temperature, starting from the crystal as relaxed in r²SCAN+rVV10", "program": "VASP 6.6.1; our DFT code; the learned potential PET-OMAD; the learned potential PET-MAD", "settings": {"functional": "r2SCAN"}, "run_in": "r²SCAN", "by_quantity": ["band gap: r²SCAN+rVV10's gap plus its shift to 300 K, by r²SCAN's harmonic phonons, and in part a learned potential's expansion of a structure that it relaxed and DFT didn't", "slope of the gap with temperature, zero-point shift of the gap: r²SCAN's harmonic phonons, and in part a learned potential's expansion of a structure that it relaxed and DFT didn't"], "in_general": "Second-order perturbation theory (Allen, Heine and Cardona, non-adiabatic) shifts the ground state's band edges by PBEsol's or r²SCAN's harmonic phonons, corrected for long polar waves. Thermal expansion comes from a learned potential, which relaxes the crystal itself, and its effect from the ground state's method. Anharmonicity, spin–orbit coupling and excitons are omitted. PBE's zero-point shifts mostly lie within 25% of measured ones (Miglio and others, 2020), and slopes are usually too gentle. A run that names no functional takes r²SCAN where the tool allows that for the crystal, and otherwise PBEsol. In our tests on 15 crystals, r²SCAN's zero-point shifts were 40% over measured ones at the median. PBEsol's shifts are ABINIT's or Quantum ESPRESSO 7.5's, with our own pseudopotentials. r²SCAN's are VASP's, from displaced supercells. Our scripts join the sums and work out α, the expansion, supercells' force constants and, outside ABINIT, the longest waves."}, "caution": "Some of these results are doubtful; see the notes after them.", "values": {"zero-point_shift_of_the_gap_with_r²SCAN's_phonons_in_meV": -247, "shift_of_the_gap_at_300_K_from_the_static_crystal's_with_r²SCAN's_phonons_in_meV": -514, "change_of_the_gap_with_temperature_near_300_K_with_r²SCAN's_phonons_in_meV/K": -1.2, "change_of_the_gap_with_temperature_near_300_K_at_a_fixed_lattice_with_r²SCAN's_phonons_in_meV/K": -0.979, "zero-point_shift_of_the_gap_at_a_fixed_lattice_with_r²SCAN's_phonons_in_meV": -230, "shift_of_the_gap_at_300_K_at_a_fixed_lattice_with_r²SCAN's_phonons_in_meV": -443, "band_gap_at_300_K_with_r²SCAN's_phonons_in_eV": 1.97, "Fröhlich_coupling_α_of_the_more_strongly_coupled_carrier_with_r²SCAN's_phonons": 11.3}, "structure": {"cell": {"a": 7.628}, "sites": [["K", "8c", 0.25, 0.25, 0.25], ["Se", "4a", 0, 0, 0]], "relaxed_in": "r²SCAN+rVV10", "starting_structure": "a measured one from the Crystallography Open Database"}, "notes_on_the_results": {"notes": ["The gap with temperature, by the non-adiabatic theory of Allen, Heine and Cardona in VASP, with r²SCAN's electrons and harmonic phonons in the ground state's own cell. Between the ground state's band edges this calculation has a gap of 2.59 eV.", "At a fixed lattice, zero-point motion moves the valence edge (at X) by +176 meV and the conduction edge (at Γ) by −54, and so the gap by −230. At 300 K these are +319, −125 and −443 meV.", "For comparison, the long-range field of polar phonons alone would bind a hole by 241 meV (α = 11, with ⟨√m⟩² = 9.7 electron masses), and an electron by 45 meV (α = 2.1, with ⟨√m⟩² = 0.34 electron masses). That is Fröhlich's αħω, with ε∞ = 3.1, ε₀ = 5.5 and a mean polar phonon of 21 meV. The Born charges and ε∞ are by perturbation theory in our DFT code, with r²SCAN.", "The phonons' mean energy is 13 meV. The atoms' root mean square displacements along one axis at 0 and 300 K are, in pm: K 6.6 and 15.3; Se 5.2 and 13.7.", "The thermal expansion is by the quasi-harmonic approximation to first order, in the learned potential PET-OMAD, on a structure that the potential relaxed and DFT didn't. Put on the ground state's own cell, it changes the volume by +0.80% at 0 K and +3.32% at 300 K. In r²SCAN+rVV10 that moves the gap by −17 and −70 meV, with a slope of −0.222 meV/K near 300 K. A second learned potential, PET-MAD, gives its own expansion, likewise of a structure that it relaxed, by which the gap in r²SCAN+rVV10 moves by −15 and −58 meV, with a slope of −0.183 meV/K. Such potentials' expansions are typically 10 to 20% off measurement.", "In all, the gap lies −247 meV from the static crystal's at 0 K, and −514 meV at 300 K. Near 300 K it changes by −1.200 meV/K: −0.979 by vibrations and −0.222 by expansion. With r²SCAN+rVV10's static gap of 2.49 eV, that leaves 1.97 eV at 300 K.", "The phonons were calculated in one supercell, of 48 atoms and with one wave vector for its electrons, and interpolated to a mesh of 24×24×24, with a correction for longer polar waves. Halving that mesh moves the shifts at 0 and 300 K by 13 and 2 meV, and the slope by 0.07 meV/K. A hole couples so strongly that it may well trap itself, which this theory leaves out. The sum's broadening, of 20 meV, makes the polar phonons' part of the slope a tenth or two too steep."], "on_the_method": {"caveats": ["A hole couples so strongly that it may well trap itself, which this theory leaves out.", "A second learned potential, PET-MAD, gives its own expansion, likewise of a structure that it relaxed, by which the gap in r²SCAN+rVV10 moves by −15 and −58 meV, with a slope of −0.183 meV/K. Such potentials' expansions are typically 10 to 20% off measurement."]}}, "run_times": {"this_calculation": ["Our DFT code, r²SCAN single point (3 atoms, 5×5×5 k-mesh): 2 s on 4 vCPUs (Intel Xeon).", "Our DFT code, r²SCAN DFPT permittivity and Born charges with their ground state (3 atoms, 5×5×5 k-mesh, 6×6×6 k-mesh for the field's response in a reduced basis): 60 s on 4 vCPUs (Intel Xeon).", "The learned potential PET-OMAD, relaxation, and quasi-harmonic phonons in supercells (3-atom unit cell): 36 s on 4 vCPUs (AMD EPYC).", "Our DFT code, r²SCAN+rVV10 single point, 7 runs (3 atoms, 7×7×7 k-mesh): 4 to 5 s each on 4 vCPUs (Intel Xeon), summing to 30 s.", "Our DFT code, r²SCAN+rVV10 single point with band energies, 7 runs (3 atoms, bands at 21 k-points): from 2 s (5×5×5 k-mesh) to 6 s (4×4×4 k-mesh) on 4 vCPUs, summing to 31 s.", "The learned potential PET-MAD, relaxation, and quasi-harmonic phonons in supercells (3-atom unit cell): 41 s on 4 vCPUs (AMD EPYC)."]}}